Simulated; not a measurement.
{"title": "Co-reactant's ligand exchange, on α-cristobalite SiO₂(101) with 4.9 single silanols per nm²: first SbCl₃ binds at O–H and loses Cl as HCl; and in this step H₂O replaces the grafted group's Cl with OH, releasing HCl", "sort": "co-reactant's ligand exchange", "process": "Steps of this sort occur in a co-reactant's half-cycle of atomic layer deposition. These molecules and this surface are one of many combinations that were calculated for comparison, and need not be a working process.", "equation": "O–SbCl₂* + H₂O → O–SbCl(OH)* + HCl", "notation": "A star marks what is bound to the surface. The atoms before a grafted atom count the surface's hydrogens that its ligands have taken, and it may be bonded to more.", "surface": "α-cristobalite SiO₂(101) with 4.9 single silanols per nm², carrying the product of O–H* + SbCl₃ → O–SbCl₂* + HCl. Its Sb atom is bonded to one O of the face's own", "molecules": ["SbCl₃, antimony trichloride", "H₂O, water", "HCl, hydrogen chloride"], "series": [{"series": "on α-cristobalite SiO₂(101) with 4.9 single silanols per nm²: first MCl₃ binds at O–H and loses Cl as HCl; and in this step H₂O replaces the grafted group's Cl with OH, releasing HCl", "what_changes": "the central atom M", "here": "Sb"}, {"series": "on α-cristobalite SiO₂(101) with 4.9 single silanols per nm²: first SbL₃ binds at O–H and loses L as HL; and in this step H₂O replaces the grafted group's L with OH, releasing HL", "what_changes": "the ligand L", "here": "Cl"}, {"series": "on α-cristobalite SiO₂(101) with 4.9 single silanols per nm²: first SbCl₃ binds at O–H and loses Cl as HCl; and in this step HY replaces the grafted group's Cl with Y, releasing HCl", "what_changes": "the molecule HY", "here": "H₂O"}, {"series": "on α-cristobalite SiO₂(101) with 4.9 single silanols per nm²: first SbCl₃ binds at O–H and loses Cl as HCl; and in this step H₂O replaces the grafted group's Cl with OH, releasing HCl, with or without a helper, whose own adsorption counts in energies from the gas", "what_changes": "the helping molecule", "here": "none"}], "method": {"slab": "The slab was cut from the bulk crystal, with two sheets of tetrahedra. Its lowest layers are held at the bulk's places, and their cut bonds are capped with H. Its top was annealed with the learned potential PET-MAD-S 1.6, and r²SCAN+rVV10 then chose among several forms. The cell has r²SCAN+rVV10's own lattice constants. For this record DFT relaxed all but the 40 held atoms of the slab's 114 (Si₃₂SbH₁₅O₆₄Cl₂), in a periodic cell of 12.86 by 12.86 Å at 99° (1.63 nm²) that is 25 Å high.", "dft": "Plane-wave PAW DFT in our DFT code, with a cutoff of 540 eV (around which the plane waves fade out), the Γ point alone, Gaussian smearing of 0.01 eV and a dipole correction. Each gas is one molecule in a box, at the same cutoff. Structures were converged on r²SCAN+rVV10's own forces, to 0.03 eV/Å unless a doubt says otherwise, by our optimiser, in which a learned potential only chooses the next point. Each energy is then a single point with a search for lower electronic states, magnetic ones included. The values in HSE06-D3(BJ), rev-vdW-DF2, RPBE and ωB97M-V are such single points on r²SCAN+rVV10's structures, and not those methods' own minima or saddles. RPBE has no dispersion term, so can put a state that dispersion binds, as it does a large adsorbed molecule, far too high.", "search": "Paths were searched with the potential PET-MAD (PET-MAD-S 1.6, learned from r²SCAN without spin), with D3(BJ) added. From 6 choices of reacting atoms it relaxed 299 poses with the bonds half made, tried to climb from 46 of them to saddles, and drove the bonds from 20 other starts, and found 40 paths, repeats included. The choices were of these sorts: at the grafted Sb, with the molecule's hydrogen going straight to the Cl; at the grafted Sb, with the molecule's proton passed on by an OH bonded to one Si. A second learned potential made 163 further searches for saddles and relaxed 200 poses of the adsorbed gas. The path that is given began as the second potential's proposal. 7 of the lowest paths were then tried in DFT. The record gives one that runs downhill from the gas if there is one, and otherwise the lowest, preferring those without side reactions. Each saddle has a negative curvature in DFT, and was followed down on both sides. A lower path, or another reaction altogether, may exist. Any barrier between the gas and the path's start wasn't searched for in DFT.", "clusters": "A value “on a cluster” is the slab's in ωB97M-V, plus the named method's less ωB97M-V's on H3Cl2O2Sb, which is cut from each structure around the reacting atoms, with H on its 1 cut bonds. A gas is its own cluster. Those runs are our DFT code's, all-electron and scalar-relativistic, with the functionals in x2c-TZVPPall with added diffuse functions, and with no counterpoise correction. CCSD(T) is on restricted Hartree–Fock orbitals, with a frozen core and frozen natural orbitals, in x2c-TZVPPall, and MP2 adds the step to x2c-QZVPPall with diffuse functions, without extrapolating. Whatever the cluster leaves out, such as most of a molecule's binding by dispersion, stays the hybrid's. As a test of the cut, the change from r²SCAN+rVV10 to ωB97M-V in the reaction energy differs by 0.03 eV between cluster and slab, or 6% of that value.", "zero_point_terms": "They are harmonic, from the vibrations of 7 atoms at and around the reacting bonds, with all the others held. Each is for r²SCAN+rVV10's own states, and needn't suit a method whose value is between others.", "warnings": "The optimiser's points go through the program's interface for dynamics, which can warn of a trajectory's energy whenever the search jumps to an unrelated structure. A real change of electronic state at a given structure shows against its single point, and is then listed as a doubt."}, "known_errors": ["This sort of step missed our check against measurements. Against 4 measured apparent activation energies, of silanes with silica's OH and of water with Al–CH₃, with zero-point terms added, r²SCAN+rVV10 was off by 0.27 eV on average (31% of their mean size), and too low in 2. On the same structures the error was 0.26 eV (30%) in HSE06-D3(BJ), 0.28 eV (33%) in rev-vdW-DF2, 0.48 eV (56%) in RPBE. Of 5 differences over 0.3 eV between those cases, r²SCAN+rVV10 had the right sign in 3, and was off by 0.45 eV (55%) on average. One reference was measured in supercritical CO₂, and one is our slope through two measured rates. No barrier of a metal precursor, or on a nitride, was checked. As a rough test of energies, one molecule's ligand exchanges in r²SCAN+rVV10 released this share of a whole cycle's measured heat, which includes the film's condensation: 72% for Al₂O₃.", "In 97 random steps of this kind, searched with one potential, a second search with twice the tries found a path more than 0.1 eV lower, or one with no barrier, in 16, where barriers averaged 0.9 eV. Three slower ones hadn't ended, and neither search can find a mechanism that wasn't among its routes.", "On our structures, mostly of non-metals, VASP's single points repeated 133 of r²SCAN+rVV10's barriers to 0.008 eV on average (1% of their mean size), and 159 reaction energies to 0.012 eV (1%). A finer k-mesh moved such values by under 0.01 eV on average (under 1%), and by 0.17 eV at most.", "Energies are electronic ones, extrapolated to no smearing, with no zero-point, thermal or entropy terms and no spin–orbit coupling. They hold for this slab and coverage, and the slab's size wasn't varied for this case."], "doubts": ["Some of these results are doubtful; see the notes after them."], "reacting_bonds": {"site_and_mechanism": "at the grafted Sb, with the molecule's hydrogen going straight to the Cl", "bonds_to_form": ["H116–Cl114", "Sb112–O115"], "bonds_to_break": ["O115–H116"], "bonds_free_to_break_or_stay": ["Sb112–Cl114"]}, "outcome": "Two saddles were found on the path. The path's end lies 0.05 eV above saddle 2, so the whole step needs more than its barrier. The path's largest rise is from the adsorbed complex to the products apart.", "values": [{"quantity": "barrier, for a part of the step", "definition": "The energy of saddle 2 less that of the adsorbed complex. It's the path's largest rise from a minimum to a later saddle. The path itself starts 0.39 eV above the latter, and no barrier between those two was calculated.", "eV": {"r²SCAN+rVV10": 0.72, "CCSD(T) on a cluster": 0.84, "HSE06-D3(BJ)": 0.79, "rev-vdW-DF2": 0.72, "RPBE": 0.75, "ωB97M-V": 0.75}, "agreement": "The slab's 4 methods with dispersion span 0.07 eV, or 10% of r²SCAN+rVV10's value.", "zero_point_term_to_add_eV": {"r²SCAN+rVV10": -0.03}}, {"quantity": "saddle's energy from the gas, for a part of the step", "definition": "The energy of saddle 2 less that of the reactants apart. It's negative where the saddle lies below the gas's level.", "eV": {"r²SCAN+rVV10": -0.06, "CCSD(T) on a cluster": 0.14, "HSE06-D3(BJ)": 0.03, "rev-vdW-DF2": -0.01, "RPBE": 0.37, "ωB97M-V": 0.05}, "agreement": "The slab's 4 methods with dispersion disagree on the sign, and span 0.11 eV. RPBE, without dispersion, has the opposite sign to r²SCAN+rVV10. CCSD(T) on a cluster has the opposite sign to r²SCAN+rVV10.", "zero_point_term_to_add_eV": {"r²SCAN+rVV10": 0.09}}, {"quantity": "largest rise", "definition": "Each method's own largest rise from one state to a later one, between the reactants and the products, among the states that it calculated. In r²SCAN+rVV10 it's from the adsorbed complex to the products apart.", "eV": {"r²SCAN+rVV10": 1.21, "CCSD(T) on a cluster": 1.13, "HSE06-D3(BJ)": 1.27, "rev-vdW-DF2": 1.17, "RPBE": 0.83, "ωB97M-V": 1.15}, "agreement": "The slab's 4 methods with dispersion span 0.12 eV, or 10% of r²SCAN+rVV10's value.", "zero_point_term_to_add_eV": {"r²SCAN+rVV10": -0.17}}, {"quantity": "adsorption energy", "definition": "The energy of the adsorbed complex less that of the reactants apart. It's negative where the gas binds, before it reacts. Only places near the reacting sites were searched.", "eV": {"r²SCAN+rVV10": -0.78, "CCSD(T) on a cluster": -0.7, "HSE06-D3(BJ)": -0.76, "rev-vdW-DF2": -0.74, "RPBE": -0.38, "ωB97M-V": -0.71}, "agreement": "The slab's 4 methods with dispersion agree on the sign, and span 0.07 eV, or 9% of r²SCAN+rVV10's value. RPBE, without dispersion, has the same sign as r²SCAN+rVV10.", "zero_point_term_to_add_eV": {"r²SCAN+rVV10": 0.11}}, {"quantity": "reaction energy", "definition": "The energy of the products apart less that of the reactants apart. It's negative where the step releases energy. The surface after was relaxed from this path's end, and may not be in its lowest form.", "eV": {"r²SCAN+rVV10": 0.43, "CCSD(T) on a cluster": 0.43, "HSE06-D3(BJ)": 0.51, "rev-vdW-DF2": 0.44, "RPBE": 0.45, "ωB97M-V": 0.44}, "agreement": "The slab's 4 methods with dispersion agree on the sign, and span 0.08 eV, or 19% of r²SCAN+rVV10's value. RPBE, without dispersion, has the same sign as r²SCAN+rVV10.", "zero_point_term_to_add_eV": {"r²SCAN+rVV10": -0.05}}, {"quantity": "reaction energy to the lowest product found", "definition": "The same equation's energy, to the lowest product of a separate search over sites and conformers, which a learned potential proposed and DFT relaxed. No path to that product was calculated. This case's series take this value. Its route or site, before it relaxed: at the grafted Sb, with the molecule's proton passed on by an OH bonded to one Si. In it O106 is bonded to H116 and Si82; Sb112 is bonded to O98, O115 and Cl113; O115 is bonded to H117 and Sb112; H116 is bonded to O106.", "eV": {"r²SCAN+rVV10": 0.31, "HSE06-D3(BJ)": 0.4, "rev-vdW-DF2": 0.33, "RPBE": 0.33, "ωB97M-V": 0.34}, "agreement": "The slab's 4 methods with dispersion agree on the sign, and span 0.09 eV, or 29% of r²SCAN+rVV10's value. RPBE, without dispersion, has the same sign as r²SCAN+rVV10."}, {"quantity": "reaction energy before anything leaves", "definition": "The energy of the path's end less that of the reactants apart.", "eV": {"r²SCAN+rVV10": -0.01, "CCSD(T) on a cluster": 0.13, "HSE06-D3(BJ)": 0.09, "rev-vdW-DF2": 0.02, "RPBE": 0.29, "ωB97M-V": 0.12}, "agreement": "The slab's 4 methods with dispersion lie on both sides of zero, and span 0.13 eV.", "zero_point_term_to_add_eV": {"r²SCAN+rVV10": 0.0}}, {"quantity": "desorption energy of what leaves", "definition": "The energy of the products apart less that of the path's end. It includes the surface's relaxation afterwards, and no barrier to it was searched for.", "eV": {"r²SCAN+rVV10": 0.44, "CCSD(T) on a cluster": 0.3, "HSE06-D3(BJ)": 0.42, "rev-vdW-DF2": 0.41, "RPBE": 0.15, "ωB97M-V": 0.32}, "agreement": "The slab's 4 methods with dispersion agree on the sign, and span 0.12 eV, or 27% of r²SCAN+rVV10's value. RPBE, without dispersion, has the same sign as r²SCAN+rVV10.", "zero_point_term_to_add_eV": {"r²SCAN+rVV10": -0.05}}], "notes": ["Where two minima follow each other on the path, the saddle between them wasn't located. They can differ in conformation or in bonding.", "No rate is given, since the barrier or the vibrations that were calculated don't support one."], "states": {"about": "All of these are r²SCAN+rVV10's, unless a key names another method. An atom's number is its place in the cell, and a bonded neighbour is any atom within about 1.3 times the sum of the covalent radii, which at a saddle can be a mere contact. Energies count from the surface before the step, with any arriving gas far away. An imaginary wavenumber is from DFT's curvature along a direction that the optimiser's model gave, so its size is a lower limit. Stiff vibrations are the harmonic ones above 1300 cm⁻¹, of the atoms around the reacting bonds alone. A slab's gap and edges are those of the whole thin slab at its k-points, surface states and underside included, so they aren't the material's own. Where a molecule has no bound empty level, its LUMO is a state of its box. The dipole is the whole cell's, and is positive where its positive end is on top.", "in_order": [{"state": "the surface before the step", "is": "a minimum", "lengths_Å": {"Sb112–Cl114": 2.41}, "bonded_neighbours_Å": {"Sb112": "O98 1.93, Cl113 2.36, Cl114 2.41", "Cl114": "Sb112 2.41"}, "bader_charges_e": {"Sb112": 1.85, "Cl114": -0.6}, "gap_eV": {"r²SCAN+rVV10": 5.23, "HSE06-D3(BJ)": 5.95}, "band_edges_from_the_vacuum_eV": {"r²SCAN+rVV10": {"highest_filled": -7.59, "lowest_empty": -2.35}, "HSE06-D3(BJ)": {"highest_filled": -8.07, "lowest_empty": -2.12}}, "dipole_e_Å": -0.2}, {"state": "the arriving gas", "is": "a molecule of H₂O", "lengths_Å": {"O115–H116": 0.96}, "stiff_vibrations_per_cm": [1642, 3811, 3913], "bonded_neighbours_Å": {"O115": "H116 0.96, H117 0.96", "H116": "O115 0.96"}, "bader_charges_e": {"O115": -1.13, "H116": 0.57}, "homo_lumo_gap_eV": {"r²SCAN+rVV10": 7.22, "HSE06-D3(BJ)": 7.97}}, {"state": "the adsorbed complex", "is": "a minimum off the path, the lowest that was found with the gas whole, which may lie at another site", "energy_eV": -0.78, "lengths_Å": {"O115–H116": 0.98, "H116–O100": 1.73, "O115–H111": 1.83}, "stiff_vibrations_per_cm": [1653, 3383, 3831], "bonded_neighbours_Å": {"O100": "H104 0.97, Si76 1.64", "H111": "O108 0.98", "O115": "H117 0.96, H116 0.98", "H116": "O115 0.98"}, "bader_charges_e": {"O100": -1.45, "H111": 0.65, "O115": -1.2, "H116": 0.64, "sum over the atoms from the gas": 0.02}, "gap_eV": {"r²SCAN+rVV10": 5.17, "HSE06-D3(BJ)": 5.9}, "dipole_e_Å": -0.01}, {"state": "the path's start", "is": "a minimum", "energy_eV": -0.39, "lengths_Å": {"H116–Cl114": 2.7, "Sb112–O115": 2.75, "O115–H116": 0.96, "Sb112–Cl114": 2.45}}, {"state": "saddle 1", "is": "a saddle", "energy_eV": -0.07, "lengths_Å": {"H116–Cl114": 2.35, "Sb112–O115": 2.37, "O115–H116": 0.97, "Sb112–Cl114": 2.63}, "angles_deg": {"O115–H116–Cl114": 111, "Sb112–Cl114–H116": 69, "H116–O115–Sb112": 108, "Cl114–Sb112–O115": 69}, "imaginary_wavenumber_per_cm": 47, "stiff_vibrations_per_cm": [1545, 3643, 3760], "bonded_neighbours_Å": {"Sb112": "O98 1.92, O115 2.37, Cl113 2.45, Cl114 2.63", "Cl114": "Sb112 2.63", "O115": "H117 0.97, H116 0.97, Sb112 2.37", "H116": "O115 0.97"}, "bader_charges_e": {"Sb112": 1.9, "Cl114": -0.67, "O115": -1.19, "H116": 0.63}, "gap_eV": {"r²SCAN+rVV10": 4.76, "HSE06-D3(BJ)": 5.46}, "dipole_e_Å": 0.33}, {"state": "intermediate 1", "is": "a minimum", "energy_eV": -0.14, "lengths_Å": {"H116–Cl114": 2.26, "Sb112–O115": 2.24, "O115–H116": 0.98, "Sb112–Cl114": 2.75}}, {"state": "intermediate 2", "is": "a minimum", "energy_eV": -0.07, "lengths_Å": {"H116–Cl114": 2.24, "Sb112–O115": 2.24, "O115–H116": 0.98, "Sb112–Cl114": 2.76}}, {"state": "saddle 2", "is": "a saddle", "energy_eV": -0.06, "lengths_Å": {"H116–Cl114": 1.96, "Sb112–O115": 2.22, "O115–H116": 1.0, "Sb112–Cl114": 3.07}, "angles_deg": {"O115–H116–Cl114": 140, "Sb112–Cl114–H116": 57, "H116–O115–Sb112": 101, "Cl114–Sb112–O115": 62}, "imaginary_wavenumber_per_cm": 24, "stiff_vibrations_per_cm": [1496, 3040, 3786], "bonded_neighbours_Å": {"Sb112": "O98 1.90, O115 2.22, Cl113 2.40", "Cl114": "none", "O115": "H117 0.97, H116 1.00, Sb112 2.22", "H116": "O115 1.00"}, "bader_charges_e": {"Sb112": 1.94, "Cl114": -0.72, "O115": -1.2, "H116": 0.64}, "gap_eV": {"r²SCAN+rVV10": 4.61, "HSE06-D3(BJ)": 5.35}, "dipole_e_Å": 0.31}, {"state": "intermediate 3", "is": "a minimum", "energy_eV": -0.26, "lengths_Å": {"H116–Cl114": 1.87, "Sb112–O115": 2.17, "O115–H116": 1.03, "Sb112–Cl114": 4.43}}, {"state": "the path's end", "is": "a minimum", "energy_eV": -0.01, "lengths_Å": {"H116–Cl114": 1.37, "Sb112–O115": 2.04, "O115–H116": 1.52, "Sb112–Cl114": 4.2}, "stiff_vibrations_per_cm": [1807, 3746], "bonded_neighbours_Å": {"Sb112": "O98 1.93, O115 2.04, Cl113 2.38", "Cl114": "H116 1.37", "O115": "H117 0.97, Sb112 2.04", "H116": "Cl114 1.37"}, "bader_charges_e": {"Sb112": 1.95, "Cl114": -0.5, "O115": -1.21, "H116": 0.45}, "gap_eV": {"r²SCAN+rVV10": 5.56, "HSE06-D3(BJ)": 6.35}, "dipole_e_Å": -0.09}, {"state": "the surface after the step", "is": "a minimum", "lengths_Å": {"Sb112–O115": 2.0}, "stiff_vibrations_per_cm": [3772], "bonded_neighbours_Å": {"Sb112": "O98 1.93, O115 2.00, Cl113 2.38", "O115": "H117 0.97, Sb112 2.00"}, "bader_charges_e": {"Sb112": 1.94, "O115": -1.23}, "gap_eV": {"r²SCAN+rVV10": 5.68, "HSE06-D3(BJ)": 6.43}, "band_edges_from_the_vacuum_eV": {"r²SCAN+rVV10": {"highest_filled": -7.57, "lowest_empty": -1.89}, "HSE06-D3(BJ)": {"highest_filled": -8.1, "lowest_empty": -1.67}}, "dipole_e_Å": -0.02}, {"state": "the leaving gas", "is": "a molecule of HCl", "lengths_Å": {"H116–Cl114": 1.28}, "stiff_vibrations_per_cm": [2973], "bonded_neighbours_Å": {"Cl114": "H116 1.28", "H116": "Cl114 1.28"}, "bader_charges_e": {"Cl114": -0.29, "H116": 0.29}, "homo_lumo_gap_eV": {"r²SCAN+rVV10": 7.77, "HSE06-D3(BJ)": 8.29}}]}, "structures": {"about": "Positions in Å of the reacting groups and the atoms that hold them, with the vacuum along +z. The slab is periodic in its plane, so two bonded atoms may be printed a cell apart. The minima and saddles are r²SCAN+rVV10's.", "the path's start": "O98 1.26 11.39 13.74; Sb112 2.04 12.15 15.37; Cl113 2.31 9.97 16.30; Cl114 -0.23 12.58 16.17; O115 2.33 12.59 18.07; H116 1.42 12.81 18.29; H117 2.42 11.66 18.31", "saddle 1": "O98 1.23 11.30 13.80; Sb112 1.96 11.72 15.52; Cl113 2.83 9.44 15.67; Cl114 -0.42 12.78 15.90; O115 0.86 10.69 17.35; H116 -0.08 10.92 17.29; H117 0.97 9.73 17.25", "saddle 2": "O98 1.31 11.29 13.78; Sb112 2.05 11.70 15.48; Cl113 3.07 9.59 15.97; Cl114 -0.53 13.24 16.09; O115 0.32 10.58 16.29; H116 -0.33 11.33 16.46; H117 0.48 10.06 17.09", "the path's end": "O98 1.14 11.33 13.79; Sb112 1.71 12.30 15.35; Cl113 1.42 10.44 16.80; Cl114 -0.53 15.62 16.62; O115 -0.19 12.88 15.78; H116 -0.42 14.28 16.33; H117 -0.60 12.21 16.35"}, "notes_on_the_results": {"doubts": ["O115–H116 parted between intermediate 3 and the path's end, where no saddle was located, so the saddles given are those of other parts of the step.", "One of the potential's lowest adsorbed complexes reacted as DFT relaxed it, by this step or another, so there may be a way with no barrier, or a deeper well before the saddle."]}, "run_times": ["search for the lowest product with the learned potential PET-MAD and D3(BJ), 2 runs (116 to 117 atoms): 413 to 537 s each on 16 vCPUs (AMD EPYC).", "first guesses at the step's saddles with the learned potential PET-MAD and D3(BJ), 2 runs (116 to 117 atoms): 324 to 348 s each on 16 vCPUs (AMD EPYC, Intel Xeon).", "relaxations with a learned potential, and not DFT, 3 runs (114 to 117 atoms): 38 to 42 s each on one shared H100.", "checks of the proposed structures with the learned potential PET-MAD and D3(BJ), 3 runs (116 to 117 atoms): 36 to 318 s each on 8 vCPUs (AMD EPYC).", "r²SCAN+rVV10 relaxation in our DFT code, with the learned potential PET-MAD choosing the steps, 15 runs (112 to 117 atoms): 30 to 116 s each on 16 vCPUs (AMD EPYC, Intel Xeon).", "r²SCAN+rVV10 single point in our DFT code, with a search for lower electronic states, 22 runs (112 to 117 atoms): 43 to 278 s each on 16 vCPUs (AMD EPYC, Intel Xeon, Intel Xeon 6975P-C).", "r²SCAN+rVV10 relaxation of a molecule in our DFT code, with the learned potential PET-MAD choosing the steps, 3 runs (2 to 4 atoms): 12 to 45 s each on 8 vCPUs (AMD EPYC, Intel Xeon).", "r²SCAN+rVV10 single point of a molecule in our DFT code, with a search for lower electronic states, 3 runs (2 to 4 atoms): 15 to 29 s each on 8 vCPUs (AMD EPYC, AMD EPYC 9755).", "search for the step's paths with the learned potential PET-MAD and D3(BJ) (117 atoms): 6,393 s on 16 vCPUs (Intel Xeon).", "searches for saddles and their ends with a learned potential, and not DFT, 3 runs (117 atoms): 29 to 531 s each on one shared H100.", "turning groups about their bonds, with no energies: 3 s on 4 vCPUs (AMD EPYC).", "r²SCAN+rVV10 search for saddles and their ends in our DFT code, with the learned potential PET-MAD choosing the steps (117 atoms): 8,131 s on 16 vCPUs (Intel Xeon).", "rev-vdW-DF2 single point in our DFT code, with a search for lower electronic states, 2 runs (114 to 115 atoms): 78 to 146 s each on 16 vCPUs (Intel Xeon).", "RPBE single point in our DFT code, with a search for lower electronic states, 2 runs (114 to 115 atoms): 31 to 104 s each on 16 vCPUs (Intel Xeon).", "HSE06-D3(BJ) single point in our DFT code, with a search for lower electronic states, 2 runs (114 to 115 atoms): 14 to 19 s each on one H100.", "ωB97M-V single point in our DFT code, with a search for lower electronic states, 2 runs (114 to 115 atoms): 26 to 30 s each on one H100.", "rev-vdW-DF2 single point of a molecule in our DFT code, with a search for lower electronic states, 2 runs (2 to 3 atoms): 11 to 24 s each on 8 vCPUs (AMD EPYC, Intel Xeon).", "RPBE single point of a molecule in our DFT code, with a search for lower electronic states, 2 runs (2 to 3 atoms): 6 to 12 s each on 8 vCPUs (AMD EPYC, Intel Xeon).", "HSE06-D3(BJ) single point of a molecule in our DFT code, with a search for lower electronic states, 2 runs (2 to 3 atoms): 12 to 25 s each on 8 vCPUs (AMD EPYC, Intel Xeon).", "ωB97M-V single point of a molecule in our DFT code, with a search for lower electronic states, 2 runs (2 to 3 atoms): 34 to 62 s each on 8 vCPUs (AMD EPYC, Intel Xeon).", "rev-vdW-DF2 single points on 5 structures in our DFT code, with a search for lower electronic states (117 atoms): 189 s on 16 vCPUs (AMD EPYC).", "RPBE single points on 5 structures in our DFT code, with a search for lower electronic states (117 atoms): 144 s on 16 vCPUs (AMD EPYC).", "HSE06-D3(BJ) single points on 5 structures in our DFT code, with a search for lower electronic states (117 atoms): 89 s on one H100.", "ωB97M-V single points on 5 structures in our DFT code, with a search for lower electronic states (117 atoms): 135 s on one H100.", "r²SCAN+rVV10 force constants by finite differences in our DFT code, 6 runs (114 to 117 atoms): 190 to 834 s each on 16 vCPUs (AMD EPYC, AMD EPYC 9755, Intel Xeon).", "r²SCAN+rVV10 force constants by finite differences in our DFT code, 2 runs (2 to 3 atoms): 35 to 41 s each on 8 vCPUs (AMD EPYC, Intel Xeon).", "single points of a molecule or a capped cluster in HSE06-D3(BJ), ωB97M-V, r²SCAN+rVV10, in a triple-zeta basis, in our DFT code, 8 runs (2 to 8 atoms): 3 to 7 s each on 8 vCPUs (AMD EPYC, AMD EPYC 9755).", "CCSD(T) of a molecule or a capped cluster in a triple-zeta basis, with MP2 in a quadruple-zeta one, in our DFT code, 4 runs (2 to 6 atoms): 3 to 23 s each on 8 vCPUs (AMD EPYC, AMD EPYC 9755).", "CCSD(T) of a molecule or a capped cluster in a triple-zeta basis, with MP2 in a quadruple-zeta one, in our DFT code, 4 runs (8 atoms): 27 to 69 s each on 16 vCPUs (AMD EPYC, Intel Xeon)."]}